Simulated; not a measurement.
{"formula": "Ca3Ce2PuP6", "space_group": "C2/m", "property": "effective masses", "method": {"name": "r²SCAN without spin–orbit coupling or phonons, as the bare bands' conductivity masses, averaged over each edge's carriers at 300 K", "program": "The DFT code and BoltzTraP2 26.3.1", "known_error": "We have no test on magnets or on bands as narrow as its electrons', whose masses depend strongly on the functional, and whose real carriers often hop as small polarons."}, "notes": ["A carrier's mass is the harmonic mean over directions.", "The distance to the next band is the least at one k-point, among the states within 0.1 eV of the edge.", "The masses are averaged over magnetic domains.", "The moments are held in their order, which a real crystal may have lost at 300 K. Another order, even of nearly the same energy, can halve or double a heavy mass.", "Values are capped at 50 mₑ. A heavier mass is only rough, and the interpolation's noise can make it far too light.", "In reality an actinide's 5f bands are much changed by spin–orbit coupling and by correlation, which are left out, so the figures for any edge that is made of them are only a rough guide.", "The remaining notes are on the crystal's structure and ground state.", "r²SCAN leaves the 4f electron of trivalent Ce at the Fermi level, which can make an insulator a metal. A partly filled 4f shell has several states in r²SCAN, and a calculation can end in one that is up to 0.1 eV per atom above the lowest.", "A partly filled 5f shell has several states in r²SCAN, and a calculation can end in one that is up to 0.1 eV per atom above the lowest, with another gap and another ranking of the magnetic orders.", "Spin–orbit coupling, which is left out, splits the 5f bands of plutonium, and may change the band gap markedly.", "r²SCAN can choose the wrong magnetic order, or give one to a crystal that really has none."], "caution": "Some of these results are doubtful; see the notes after them.", "values": {"electron_mass_mₑ": 48, "electron_masses_by_direction_mₑ": {"along b": 33, "at 15° from the normal to the ab plane": "over 50", "at 15° from a": "over 50"}, "electron_density_of_states_mass_mₑ": 13, "effective_density_of_conduction_states_at_300_K_per_cm3": 1.2e+21, "distance_to_the_next_conduction_band_of_its_spin_eV": 0.04, "hole_mass_mₑ": 1.6, "hole_masses_by_direction_mₑ": {"along b": 1.4, "at 15° from [10−1]": 1.5, "at 15° from [101]": 2.0}, "hole_density_of_states_mass_mₑ": 1.5, "effective_density_of_valence_states_at_300_K_per_cm3": 4.6e+19, "distance_to_the_next_valence_band_of_its_spin_eV": 0.12}, "structure": {"cell": {"a": 7.139, "b": 12.374, "c": 7.065, "beta": 109.73}, "sites": [["Ca", "2a", 0, 0, 0], ["Ca", "4g", 0, 0.3327, 0], ["Ce", "4h", 0, 0.1669, 0.5], ["Pu", "2d", 0, 0.5, 0.5], ["P", "4i", 0.2477, 0, 0.7303], ["P", "8j", 0.2421, 0.3346, 0.7316]], "relaxed_in": "r²SCAN", "starting_structure": "a calculated one from the Alexandria database"}, "ground_state": {"method": "r²SCAN", "program": "dft", "energy_above_hull_meV_per_atom": 8, "magnetic_order": "antiferromagnetic"}, "notes_on_the_results": {"notes": ["Electrons: 32.8 mₑ along b, 51 at 15° from the normal to the ab plane and 79 at 15° from a, with a harmonic mean of 47.8. Their density-of-states mass, with all bands and valleys, is 12.8 mₑ. At the edge's own wavevector, the next band of its spin lies 0.10 eV higher. Among the states within 0.1 eV of the edge, that vertical distance falls to about 0.04 eV.", "The gap of these bands, 0.45 eV, is well under HSE06's, 0.80, so their edges may be other states than the real ones, or have other shapes.", "The conduction band may be cerium's 4f, which r²SCAN misplaces.", "The magnetic cell is twice as large as the crystal's primitive cell. That folds the bands, so the next band can be the same one, brought from another wavevector.", "The remaining notes are on the crystal's structure and ground state.", "The ground state's moments on plutonium are the spins alone, without the orbital moments that spin–orbit coupling brings. The real moments on plutonium, and their order, may be quite different, or they may vanish.", "In r²SCAN, a gap as narrow as this crystal's is often half the real one, or less.", "Its Ce comes out tetravalent, with no moment, which is doubtful in a compound without N, O, F or Cl: in our tests Ce was trivalent in all 30 such compounds that had a gap and a measured structure, though most of their formulas ask for that. So the real crystal, if it exists, may have moments on Ce, and then a narrower gap or none, whatever the method's usual error."]}, "run_times": {"this_property": ["r²SCAN single point with band energies, 7 runs (24 atoms, 80 k-points, spin-polarised): from 4.2 min (bands at 55 k-points) to 19 min (bands at 307 k-points) on 16 vCPUs, summing to 81 min.", "BoltzTraP2, band interpolation and Boltzmann transport (24 atoms, 46 bands, 596 irreducible k-points): 12 s on 4 vCPUs (AMD EPYC).", "Together these used 22 vCPU-hours."]}}